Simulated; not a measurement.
{"formula": "RbMnSe2", "space_group": "I-4m2", "property": "optical response and colour of a metal", "method": {"name": "r²SCAN+rVV10", "program": "dft", "known_error": "In our tests on 21 metals, its reflectance near 633 nm missed the measured one by 4 percentage points in the median, but by 19 to 28 in copper, TiN and AuAl₂, and in an earlier test by 38 in VN."}, "notes": ["The spectrum is that of independent particles, without local fields or spin–orbit coupling. The free electrons' damping isn't calculated, but taken as 0.1 eV. The transitions between bands are smeared by 0.1 eV, and their lifetimes, which would smooth peaks and dips, are left out.", "A reflectance is a flat surface's at normal incidence, and the colour is that of its mirror reflection in daylight. They and ε are means over polarisations. The film is free-standing and has that mean ε, and the sunlight is AM1.5G. The sphere is far smaller than the wavelength, and a value for a range is a mean over photon energy. The dip is the lowest clear local minimum from 390 to 750 nm, and its place is only rough.", "These are the figures of the magnetic order that is given, and can change much with that order. The plasma energy and colour can be far off if the moments are false.", "The lowest plasmon is taken as the first energy at which ε₁ rises through zero with an ε₂ under 2, or under 5 if that zero is sharp. The strongest peak of energy loss can lie far higher.", "The remaining notes are on the crystal's structure and ground state.", "A real form can lie above another if it is made at high pressure or temperature. DFT can also misrank two forms, as r²SCAN puts rutile above anatase, and hcp Co above bcc.", "Without a U, r²SCAN+rVV10 can turn an insulating sulfide or selenide with moments into a metal, as r²SCAN did GaV₄S₈ in our tests, though most such metals had no gap in HSE06 either.", "r²SCAN+rVV10 can give a metal moments that are too large, or that the real one lacks, and can choose the wrong order."], "caution": "The crystal's structure or ground state is in some doubt; see the notes after the results.", "values": {"unscreened_plasma_energy_of_free_electrons_eV": 2.33, "least_unscreened_plasma_energy_over_polarisations_eV": 1.3, "polarisation_of_plasmon_and_onset": "across c", "lowest_plasmon_eV": 1.54, "interband_onset_eV": null, "width_of_clear_window_above_plasmon_eV": 1.1, "reflectance_percent": {"450 nm": 16, "550 nm": 9, "633 nm": 5, "650 nm": 6}, "permittivity_at_633_nm": {"ε1": 2.1, "ε2": 0.61}, "dip_in_reflectance": {"wavelength_nm": 630, "reflectance_percent": 5}, "interband_ε2": {"0.5 eV": 20, "0.75 eV": 5.6, "1 eV": 3.1, "1.25 eV": 1.8, "1.5 eV": 1.3, "2 eV": 0.48, "3 eV": 2.2, "5 eV": 2.6}, "colour_CIELAB": {"L*": 36, "a*": -1, "b*": -19, "C*": 19}, "sunlight_absorbed_by_an_opaque_piece_percent": 71, "daylight_through_a_10_nm_film_percent": 94, "width_of_hyperbolic_range_eV": 0.0, "absorption_of_a_small_sphere_in_water_um2_per_um3": {"400 to 700 nm": 4.0, "700 to 1350 nm": 22}, "mean_interband_ε2_from_800_to_2500_nm": 4.7}, "structure": {"cell": {"a": 3.929, "c": 14.347}, "sites": [["Rb", "2a", 0, 0, 0], ["Mn", "2c", 0, 0.5, 0.25], ["Se", "4e", 0, 0, 0.3516]], "relaxed_in": "r²SCAN+rVV10", "starting_structure": "a calculated one from the Materials Project"}, "ground_state": {"method": "r²SCAN+rVV10", "program": "dft", "energy_above_hull_meV_per_atom": 130, "magnetic_order": "ferromagnetic"}, "notes_on_the_results": {"notes": ["The free electrons' plasma energy is 2.33 eV (2.7 across c and 1.3 along c). The plasmon is given for light polarised across c, where the crystal conducts best. With the transitions between bands, the lowest plasmon lies at 1.54 eV, where that polarisation's ε₁ rises through zero and ε₂, with the free electrons' part, is 0.37. By axis, the lowest plasmons are: 1.54 eV across c and none under 8 eV (a zero at 0.25 eV is too damped) along c.", "Up to 8 eV, the mean ε₂ of the transitions between bands has local peaks of 3.5 at 3.2 eV, 4.3 at 4.2 eV and 6.0 at 5.6 eV. For light polarised across c, the ε₂ of the transitions between bands is already over 1 at 0.3 eV, the lowest energy that is looked at, so no onset is given. But it falls under 1 higher up. Counting only energies below 5 eV, it stays there longest from 1.26 eV, and that stretch ends at 2.64 eV. It stays under 1 from the plasmon up to 2.64 eV, which is a clear window of 1.10 eV.", "Between 0.5 and 5 eV, a small sphere of it in water absorbs with its most prominent peak at 1.27 eV, where its cross-section for each volume is 70 μm² per μm³ and ε is −3.2 + 1.3i for the polarisation that absorbs most. The sphere's plasmon needs ε₁ near −3.5 and a small ε₂.", "From 0.98 eV to 1.54 eV, ε₁ is negative for one polarisation and positive for another, and that is the widest of several such stretches. But to count as hyperbolic it has to be larger in size than ε₂ in both, and no such range is 0.05 eV wide. Within that stretch it comes nearest at 1.40 eV, where ε is −1.4 + 0.62i across c and 2.6 + 3.5i along c.", "The remaining notes are on the crystal's structure and ground state.", "Another structure of this formula, one built by analogy with a form of RbFeSe₂, in space group C2/c, lies 46 meV per atom below the crystal.", "The Mn ions lie on a symmetry axis and, by a rough count from the net moment, may have their d level partly filled, and no run started from a Jahn–Teller distortion that alternates from ion to ion. So r²SCAN+rVV10 could have missed a gap that needs such a distortion, or an order of the orbitals or charges."]}, "run_times": {"this_property": ["r²SCAN+rVV10 single point with independent-particle optics (4 atoms, 2,304 k-points, 36 empty bands, spin-polarised): 4.2 min on 16 vCPUs (AMD EPYC)."]}}